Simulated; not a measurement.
{"formula": "ZrPd6Sn", "space_group": "P4/mmm", "property": "optical response and colour of a metal", "method": {"name": "r²SCAN", "program": "dft", "known_error": "In our tests on 21 metals, its reflectance near 633 nm missed the measured one by 4 percentage points in the median, but by 19 to 28 in copper, TiN and AuAl₂, and in an earlier test by 38 in VN."}, "notes": ["The spectrum is that of independent particles, without local fields or spin–orbit coupling. The free electrons' damping isn't calculated, but taken as 0.1 eV. The transitions between bands are smeared by 0.1 eV, and their lifetimes, which would smooth peaks and dips, are left out.", "A reflectance is a flat surface's at normal incidence, and the colour is that of its mirror reflection in daylight. They and ε are means over polarisations. The film is free-standing and has that mean ε, and the sunlight is AM1.5G. The sphere is far smaller than the wavelength, and a value for a range is a mean over photon energy. The dip is the lowest clear local minimum from 390 to 750 nm, and its place is only rough.", "The lowest plasmon is taken as the first energy at which ε₁ rises through zero with an ε₂ under 2, or under 5 if that zero is sharp."], "structure": {"cell": {"a": 4.006, "c": 7.98}, "sites": [["Zr", "1a", 0, 0, 0], ["Pd", "1c", 0.5, 0.5, 0], ["Pd", "1d", 0.5, 0.5, 0.5], ["Pd", "4i", 0, 0.5, 0.247], ["Sn", "1b", 0, 0, 0.5]], "relaxed_in": "r²SCAN", "starting_structure": "a calculated one from the Alexandria database"}, "values": {"unscreened_plasma_energy_of_free_electrons_eV": 3.36, "least_unscreened_plasma_energy_over_polarisations_eV": 3.19, "polarisation_of_plasmon_and_onset": "none, as they are those of the mean ε", "lowest_plasmon_eV": null, "interband_onset_eV": null, "reflectance_percent": {"450 nm": 63, "550 nm": 62, "633 nm": 57, "650 nm": 58}, "permittivity_at_633_nm": {"ε1": 6.2, "ε2": 30}, "dip_in_reflectance": {"wavelength_nm": 620, "reflectance_percent": 57}, "interband_ε2": {"0.5 eV": 8.8, "0.75 eV": 18, "1 eV": 40, "1.25 eV": 42, "1.5 eV": 38, "2 eV": 30, "3 eV": 14, "5 eV": 7.3}, "colour_CIELAB": {"L*": 83, "a*": -4, "b*": -1, "C*": 4}, "sunlight_absorbed_by_an_opaque_piece_percent": 40, "daylight_through_a_10_nm_film_percent": 12, "width_of_hyperbolic_range_eV": 0.0, "absorption_of_a_small_sphere_in_water_um2_per_um3": {"400 to 700 nm": 11, "700 to 1350 nm": 3.0}, "mean_interband_ε2_from_800_to_2500_nm": 31}, "ground_state": {"method": "r²SCAN", "program": "dft", "energy_above_hull_meV_per_atom": 0, "magnetic_order": "none"}, "notes_on_the_results": {"notes": ["The free electrons' plasma energy is 3.36 eV (3.4 across c and 3.2 along c). The mean ε₁ first rises through zero at 0.49 eV, but with an ε₂ of 18 that is too damped to count as a plasmon. The mean ε has no plasmon up to 24 eV.", "Up to 8 eV, the mean ε₂ of the transitions between bands has a local peak of 45 at 1.2 eV. It is already over 1 at 0.3 eV, the lowest energy that is looked at, so no onset is given.", "At 633 nm, depending on the polarisation, it reflects 59% across c and 55% along c, a contrast of 4 points.", "The absorption of a small sphere of it in water has no strong, clear peak between 0.5 and 5 eV, but rises to 71 μm² per μm³ by 5 eV. The sphere's plasmon needs ε₁ near −3.5 and a small ε₂.", "From 1.64 eV to 1.78 eV, ε₁ is negative for one polarisation and positive for another, and that is the widest of several such stretches. But to count as hyperbolic it has to be larger in size than ε₂ in both, and no such range is 0.05 eV wide. Within that stretch it comes nearest at 1.72 eV, where ε is 9.1 + 34i across c and −1.4 + 34i along c."]}, "run_times": {"this_property": ["r²SCAN single point with independent-particle optics (8 atoms, 486 k-points, 143 bands, k·p interpolation between the k-points): 1.9 min on 4 vCPUs (AMD EPYC)."]}}